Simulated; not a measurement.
{"formula": "YAuGa", "space_group": "P6_3/mmc", "property": "relaxed structure and formation energy", "method": {"name": "r²SCAN", "program": "our DFT code", "known_error": "On alloys and other crystals with few anions or none in our tests, it missed measured formation enthalpies by 0.05 eV per atom and volumes by 1.5% on average. Its competing phases and elements may have used any of our builds. Put on one zero, their energies agreed within 0.13 meV per atom in nine of ten, but about one magnetic run in fifty ended in another state."}, "notes": ["A learned potential took the relaxation's first steps, and DFT finished it. No distortion of lower symmetry was looked for, except any that an order of spins or orbitals brings, so the crystal may be unstable against one.", "The values with spin–orbit coupling rest on a further run, with no atom moved. All the others leave it out. In our tests on six compounds, our DFT code and VASP differed by 0.01 eV per atom on average in the coupling's effect on the formation energy.", "The hull is built from a list of measured and predicted phases of these elements, in the same method. Most of those were relaxed by a learned potential and then loosely by DFT, which in a few left the potential's cell as it was.", "In our tests the cohesive energies of 22 transition metals missed by 0.4 eV per atom on average, and a compound carries its elements' errors in proportion.", "The states at the Fermi level are averaged over about 0.1 eV.", "The formation energy is relative to hcp Y (ferromagnetic in r²SCAN, unlike the real metal; the moments lower that metal by about 40 meV per Y atom), fcc Au and α-Ga."], "values": {"formation_energy_eV_per_atom": -0.885, "energy_above_hull_meV_per_atom": 36, "cohesive_energy_eV_per_atom": 4.35, "band_gap_eV": 0.0, "states_at_fermi_level_per_eV_per_atom": 0.4, "unenhanced_sommerfeld_coefficient_mJ_per_K2_per_mol_of_atoms": 0.95, "density_g_per_cm3": 9.46, "volume_Å3_per_atom": 20.81, "magnetic_order": "none", "formation_energy_with_spin_orbit_eV_per_atom": -0.912, "band_gap_with_spin_orbit_eV": 0.0, "states_at_fermi_level_with_spin_orbit_per_eV_per_atom": 0.4, "dimensions_of_bonding": 3, "is_polar": false, "nearest_neighbours_Å": {"Au–Ga": 2.59, "Y–Au": 3.15}, "neighbours": {"Y": "6 Au at 3.15 Å, 6 Ga at 3.15 Å and 2 Y at 3.58 Å", "Au": "3 Ga at 2.59 Å and 6 Y at 3.15 Å", "Ga": "3 Au at 2.59 Å and 6 Y at 3.15 Å"}, "lowest_mixture_of_other_formulas": [{"formula": "Y3Au2Ga4", "space_group": "C2/m", "share_of_atoms": 0.5, "formation_energy_eV_per_atom": -0.848, "structure_is_from": "Alexandria"}, {"formula": "Y3Au4Ga2", "space_group": "C2/m", "share_of_atoms": 0.5, "formation_energy_eV_per_atom": -0.89, "structure_is_from": "Alexandria"}], "energy_above_that_mixture_meV_per_atom": -16}, "structure": {"cell": {"a": 4.486, "c": 7.164}, "sites": [["Y", "2a", 0, 0, 0], ["Au", "2c", "1/3", "2/3", 0.25], ["Ga", "2d", "1/3", "2/3", 0.75]], "relaxed_in": "r²SCAN", "before_relaxation": {"source": "a calculated one from the Alexandria database", "space_group": "P6_3/mmc", "cell": {"a": 4.53, "c": 7.171}, "sites": [["Y", "2a", 0, 0, 0], ["Au", "2c", "1/3", "2/3", 0.25], ["Ga", "2d", "1/3", "2/3", 0.75]]}}, "notes_on_the_results": {"notes": ["The crystal lies 36 meV per atom above another structure of this formula, one built by analogy with a form of CeAgGa, in space group Imm2. That structure has a formation energy of −0.921 eV per atom and 20.6 Å³ per atom, and is listed with 6 atoms in its primitive cell. On its own mesh of k-points, that structure's gap is zero in r²SCAN.", "No lower state came from starting with parallel or opposed spins."]}, "run_times": {"relaxation_and_ground_state": ["The learned potential PET-MAD, first guess at the structure, which DFT may not use (6 atoms): 8 s on 4 vCPUs (AMD EPYC).", "Our DFT code, r²SCAN single point, 12 runs: from 6 s (6 atoms, 320 k-points, light settings) to 32 s (6 atoms, 320 k-points, spin-polarised, light settings) on 4 vCPUs, summing to 2.5 min.", "Our DFT code, r²SCAN single point (12 atoms, 256 k-points, spin-polarised, light settings): 14 s on 16 vCPUs (AMD EPYC).", "Our DFT code, r²SCAN relaxation (6 atoms, 486 k-points, 5 steps): 14 s on 4 vCPUs (AMD EPYC).", "Our DFT code, r²SCAN single point with band energies (6 atoms, 486 k-points, bands at 155 k-points): 13 s on 4 vCPUs (AMD EPYC).", "Our DFT code, r²SCAN single point with density of states (6 atoms, 196 k-points, 1,568-point k-mesh for the density of states): 9 s on 4 vCPUs (AMD EPYC).", "Our DFT code, r²SCAN+SOC single point with density of states (6 atoms, 196 k-points, 1,568-point k-mesh for the density of states): 10 s on 16 vCPUs (Intel Xeon).", "Together these used 19 vCPU-minutes."]}}